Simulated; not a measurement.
{"formula": "CePO4", "space_group": "P2_1/c", "property": "the elastic constants, and the bulk, shear and Young's moduli", "method": {"name": "small strains, starting from the crystal as relaxed in LAK", "program": "VASP 6.6.1", "run_in": "LAK", "as_run": ["VASP strained the relaxed crystal, in LAK."], "in_general": "The cell is strained slightly along each independent direction, its atoms are relaxed, and the elastic constants are read from the stresses, in the ground state's own method and magnetic order. The moduli are Hill's means for a dense polycrystal at 0 K. They say how a perfect crystal gives at first, and nothing of when it yields or breaks. Our DFT code, VASP or ABINIT gives the forces and stresses, and our own scripts fit the constants to them. Outside our DFT code they also relax the atoms, and they correct VASP's stress for its cutoff."}, "notes": ["VASP strained the relaxed crystal, in LAK."], "values": {"bulk_modulus_in_GPa": null, "shear_modulus_in_GPa": null, "Young's_modulus_in_GPa": null}, "structure": {"cell": {"a": 6.523, "b": 7.086, "c": 8.271, "beta": 126.31}, "sites": [["Ce", "4e", 0.1852, 0.1596, 0.2848], ["P", "4e", 0.3062, 0.6631, 0.195], ["O", "4e", 0.1167, 0.6698, 0.6177], ["O", "4e", 0.1927, 0.5081, 0.25], ["O", "4e", 0.3304, 0.605, 0.0276], ["O", "4e", 0.4213, 0.2142, 0.1292]], "relaxed_in": "LAK", "starting_structure": "a measured one from the Crystallography Open Database"}, "notes_on_the_results": {"notes": ["Stiffness: no result. A strained cell's calculation didn't finish."]}, "run_times": {"this_calculation": ["The learned potential PET-OMat, finite-difference Hessian to precondition DFT's relaxation, 2 runs (24 atoms): 11 to 13 s each on 4 vCPUs (AMD EPYC).", "VASP, LAK relaxation in a fixed cell for the elastic constants (24 atoms, 60 k-points, spin-polarised, 4 steps): 3.8 h on 16 vCPUs (AMD EPYC).", "VASP, LAK relaxation in a fixed cell for the elastic constants, unfinished (24 atoms, 60 k-points, spin-polarised): 6.0 h on 16 vCPUs (AMD EPYC).", "Together these used 157 vCPU-hours."]}}